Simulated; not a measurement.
{"formula": "K2CeTeO6", "space_group": "Fm-3m", "property": "orbital make-up of the electronic states", "method": {"name": "r²SCAN, with Löwdin's projections of the states", "program": "our DFT code", "known_error": "In our tests on 61 crystals, our DFT code and VASP agreed within 0.05 eV on a centre and 1 point on a share nine times in ten, but another choice of orbitals often changes a share by 10 to 60% of itself, and typically moves a centre by 0.1 eV, or by 0.3 for an early metal's d and 0.7 for a metal's p."}, "notes": ["Our DFT code projects the states on free atoms' orbitals, made orthogonal by Löwdin's method, and our own script averages over energy, so counts and shares are approximate.", "A shell's centre is the mean energy of the middle 80% of its filled states, over all its element's atoms, and its marks are the means around their 10% and 90% points. Its count includes its share of the bonds, so a formally empty shell has one too.", "What a shell has below the lowest energy that is counted, as in the 2s bands of N, O and F, is left out, so its count can be short.", "Energies are from the valence-band top, and states are counted down to −12 eV, or −17 for K 3p and Te 5s. A shell may have gaps between its marks, so its centre is a mean and needn't be a level. Weight in a distant band can pull a mark far out, and the centre too.", "The shares of the highest filled and the lowest empty state are means over any states that are degenerate with them. Those within 0.3 eV can differ, since a flatter band nearby can outweigh that state.", "The rest of the states lies in shells that aren't named, such as most elements' outer s, or in no orbital, as between the atoms. Most metals' empty p shells aren't projected on, so their neighbours' counts and shares take in part of that weight.", "The d shell of Ce is wide enough to take in part of the neighbours' states, so its weight in the filled states can be too high.", "These states are calculated without spin–orbit coupling, which would split Ce 4f and Te 5p.", "The remaining notes are on the crystal's structure and ground state.", "The gap in r²SCAN is typically 20 to 30% too narrow, by our tests."], "structure": {"cell": {"a": 8.327}, "sites": [["K", "8c", 0.25, 0.25, 0.25], ["Ce", "4a", 0, 0, 0], ["Te", "4b", 0.5, 0.5, 0.5], ["O", "24e", 0.2679, 0, 0]], "relaxed_in": "r²SCAN", "starting_structure": "a calculated one from the Alexandria database"}, "values": {"filled_shells": {"K 3p": {"electrons_per_atom": 6.0, "centre_eV": -11.4, "lower_mark_eV": -11.5, "upper_mark_eV": -11.3}, "Ce 5d": {"electrons_per_atom": 1.5, "centre_eV": -2.86, "lower_mark_eV": -6.9, "upper_mark_eV": -1.4}, "Ce 4f": {"electrons_per_atom": 0.9, "centre_eV": -1.52, "lower_mark_eV": -3.5, "upper_mark_eV": -0.6}, "Te 5s": {"electrons_per_atom": 0.7, "centre_eV": -8.8, "lower_mark_eV": -12.5, "upper_mark_eV": -8.3}, "Te 5p": {"electrons_per_atom": 1.2, "centre_eV": -4.86, "lower_mark_eV": -5.5, "upper_mark_eV": -4.0}, "O 2p": {"electrons_per_atom": 4.9, "centre_eV": -1.88, "lower_mark_eV": -4.7, "upper_mark_eV": -0.5}}, "shares_within_0.3_eV_of_the_valence_band_top_percent": {"O 2p": 97, "Ce 4f": 1, "the rest": 1}, "shares_within_0.3_eV_of_the_conduction_band_bottom_percent": {"Ce 4f": 95, "O 2p": 4, "the rest": 1}, "shares_of_the_highest_filled_state_percent": {"O 2p": 99, "the rest": 1}, "shares_of_the_lowest_empty_state_percent": {"Ce 4f": 100}}, "ground_state": {"method": "r²SCAN", "program": "our DFT code", "energy_above_hull_meV_per_atom": 0, "magnetic_order": "none"}, "notes_on_the_results": {"notes": ["The highest energy at which K 3p holds most of the states is −11.31 eV, and the next band begins 1.90 eV above that."]}, "run_times": {"this_property": ["Our DFT code, r²SCAN single point with density of states (10 atoms, 5×5×5 k-mesh, 12×12×12 k-mesh for the density of states): 10 s on 16 vCPUs (Intel Xeon)."]}}